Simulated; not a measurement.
{"formula": "CeNiGa2", "space_group": "Cmmm", "property": "a calculation that gave no result", "of": {"calculation": "a slab", "settings": {"faces": 3, "most_electrons": 2100, "hybrid_electrons": 1200, "states": true, "thickness": 12, "hybrid": false}, "face": "(1 0 0)"}, "method": {"name": "a slab, for the crystal as relaxed in r²SCAN", "program": "dft"}, "notes": ["The remaining notes are on the crystal's structure and ground state.", "r²SCAN leaves the 4f electron of trivalent Ce at the Fermi level, which can make an insulator a metal. A partly filled 4f shell has several states in r²SCAN, and a calculation can end in one that is up to 0.1 eV per atom above the lowest.", "r²SCAN can give a metal moments that are too large, or that the real one lacks, and can choose the wrong order."], "caution": "Some of these results are doubtful; see the notes after them.", "structure": {"cell": {"a": 4.176, "b": 17.429, "c": 4.165}, "sites": [["Ce", "4i", 0, 0.3586, 0], ["Ni", "4j", 0, 0.0725, 0.5], ["Ga", "2a", 0, 0, 0], ["Ga", "2c", 0.5, 0, 0.5], ["Ga", "4j", 0, 0.2096, 0.5]], "relaxed_in": "r²SCAN", "starting_structure": "a calculated one from the Materials Project"}, "ground_state": {"method": "r²SCAN", "program": "dft", "energy_above_hull_meV_per_atom": 0, "magnetic_order": "antiferromagnetic", "kind_of_order_is_decided_in_this_method": false}, "notes_on_the_results": {"notes": ["Those differ slightly, which adds to the error of any difference between the runs, and can by itself fail a check.", "The slab of (1 0 0) gave no values. A run needed more time or memory than it was given.", "The remaining notes are on the crystal's structure and ground state.", "The magnetic order is undecided, since the lowest states are too close to rank with confidence.", "A distortion to a lower symmetry strains the crystal by up to 0.2%, which is averaged out in the structure that is given."]}, "run_times": {"this_calculation": ["The learned potential PET-OMat, first guess at the structure, which DFT may not use (16 atoms): 9 s on 4 vCPUs (AMD EPYC).", "The learned potential PET-OMat, screening and relaxations of candidate slabs, 3 runs (at most 96 atoms): from 42 s (1 face) to 6.7 min (13 faces) on 16 vCPUs (AMD EPYC), summing to 8.3 min.", "r²SCAN relaxation in a fixed cell (32 atoms, 28 k-points, spin-polarised, cell with vacuum, 6 steps): 9.8 min on 16 vCPUs (Intel Xeon Platinum 8375C).", "r²SCAN relaxation in a fixed cell (80 atoms, 15 k-points, spin-polarised, cell with vacuum, 5 steps): 41 s on one H100 GPU.", "r²SCAN single point, 2 runs (spin-polarised): 19 s (32 atoms, 60 k-points, cell with vacuum) and 34 s (16 atoms, 780 k-points) on one H100 GPU.", "r²SCAN single point (16 atoms, 800 k-points, spin-polarised): 4.5 min on 16 vCPUs (Intel Xeon).", "r²SCAN single point, unfinished (80 atoms, 28 k-points, spin-polarised, cell with vacuum): 5.0 h on 32 vCPUs (Intel Xeon).", "r²SCAN relaxation in a fixed cell, with its SCF unconverged (32 atoms, 49 k-points, spin-polarised, cell with vacuum): 43 min on 16 vCPUs (Intel Xeon).", "r²SCAN relaxation in a fixed cell (32 atoms, 49 k-points, spin-polarised, cell with vacuum, 5 steps): 1.7 h on 32 vCPUs (Intel Xeon).", "r²SCAN single point, with its SCF unconverged (32 atoms, 100 k-points, spin-polarised, cell with vacuum): 85 min on 16 vCPUs (Intel Xeon).", "r²SCAN single point (32 atoms, 100 k-points, spin-polarised, cell with vacuum): 1.8 h on 32 vCPUs (Intel Xeon).", "Together these used 312 vCPU-hours and 94 s of an H100."]}}